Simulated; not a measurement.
{"formula": "CsRbCdPb", "space_group": "P2_1/m", "property": "relaxed structure and formation energy", "method": {"name": "r²SCAN", "program": "our DFT code", "known_error": "On alloys and other crystals with few anions or none in our tests, it missed measured formation enthalpies by 0.05 eV per atom and volumes by 1.5% on average. Its competing phases and elements may have used any of our builds. Put on one zero, their energies agreed within 0.13 meV per atom in nine of ten, but about one magnetic run in fifty ended in another state."}, "notes": ["A learned potential took the relaxation's first steps, and DFT finished it. No distortion of lower symmetry was looked for, except any that an order of spins or orbitals brings, so the crystal may be unstable against one.", "The values with spin–orbit coupling rest on a further run, with no atom moved. All the others leave it out. In our tests on six compounds, our DFT code and VASP differed by 0.01 eV per atom on average in the coupling's effect on the formation energy.", "The hull is built from a list of measured and predicted phases of these elements, in the same method. Most of those were relaxed by a learned potential and then loosely by DFT, which in a few left the potential's cell as it was.", "Without spin–orbit coupling, which lowers free atoms of Tl, Pb, Bi and Po, the cohesive energy is too high.", "The formation energy is relative to bcc Cs, bcc Rb, hcp Cd and fcc Pb.", "Our list of phases has no other structure of this formula, so none was compared.", "Without spin–orbit coupling, the gap in r²SCAN of a compound of Pb, Bi or Po can be far wider than the real one, as it is in PbTe and Bi₂Te₃."], "caution": "Some of these results are doubtful; see the notes after them.", "values": {"formation_energy_eV_per_atom": -0.274, "energy_above_hull_meV_per_atom": 0, "cohesive_energy_eV_per_atom": 1.6, "band_gap_eV": 0.41, "gap_is_direct": false, "least_direct_gap_eV": 0.43, "density_g_per_cm3": 4.91, "volume_Å3_per_atom": 45.45, "magnetic_order": "none", "formation_energy_with_spin_orbit_eV_per_atom": -0.289, "band_gap_with_spin_orbit_eV": 0.36, "least_direct_gap_with_spin_orbit_eV": 0.52, "dimensions_of_bonding": 3, "is_polar": false, "nearest_neighbours_Å": {"Cd–Pb": 2.85, "Rb–Pb": 3.94, "Cs–Rb": 4.04}, "neighbours": {"Cs": "5 Rb at 4.04 to 5.04 Å, 4 Cd (2 at 4.09 and 2 at 4.28 Å), 4 Pb (1 at 4.09, 1 at 4.18 and 2 at 4.24 Å) and 2 Cs at 4.33 Å", "Rb": "4 Pb (1 at 3.94 and 3 at 3.96 Å), 5 Cs at 4.04 to 5.04 Å, 2 Cd at 4.10 Å and 2 Rb at 4.39 Å [2 more Cd at 4.72 Å]", "Cd": "2 Pb at 2.85 Å (180° apart), 2 Cd at 3.45 Å, 4 Cs (2 at 4.09 and 2 at 4.28 Å) and 2 Rb at 4.10 Å", "Pb": "2 Cd at 2.85 Å (75° apart), 4 Rb (1 at 3.94 and 3 at 3.96 Å) and 4 Cs (1 at 4.09, 1 at 4.18 and 2 at 4.24 Å)"}, "lowest_mixture_of_other_formulas": [{"formula": "Cs2CdPb", "space_group": "Cmcm", "share_of_atoms": 0.5, "formation_energy_eV_per_atom": -0.286, "structure_is_by_analogy": true}, {"formula": "Rb2CdPb", "space_group": "Cmcm", "share_of_atoms": 0.5, "formation_energy_eV_per_atom": -0.262, "structure_is_by_analogy": true}], "energy_above_that_mixture_meV_per_atom": 0}, "structure": {"cell": {"a": 7.163, "b": 6.908, "c": 7.682, "beta": 106.96}, "sites": [["Cs", "2e", 0.4607, 0.25, 0.8231], ["Rb", "2e", 0.8098, 0.25, 0.495], ["Cd", "2a", 0, 0, 0], ["Pb", "2e", 0.2375, 0.25, 0.2692]], "relaxed_in": "r²SCAN", "before_relaxation": {"source": "a calculated one from the Open Quantum Materials Database", "space_group": "P2_1/m", "cell": {"a": 7.32, "b": 6.947, "c": 7.417, "beta": 105.84}, "sites": [["Cs", "2e", 0.4742, 0.25, 0.819], ["Rb", "2e", 0.8237, 0.25, 0.4792], ["Cd", "2a", 0, 0, 0], ["Pb", "2e", 0.252, 0.25, 0.2676]]}}, "notes_on_the_results": {"notes": ["With a gap as narrow as this crystal's, r²SCAN can put the wrong valley lowest, as it does in Ge.", "No moments survive from a start with parallel spins.", "The band gap is indirect, from a point near k = (0.3, 0, −0.54) to Γ. The least direct gap lies at Γ. Here k is in the reciprocal axes of the conventional cell.", "Spin–orbit coupling changes the gap by at most a third, and on average narrows the direct gaps by under a third of the least one, so the bands are taken not to be inverted by it."]}, "run_times": {"relaxation_and_ground_state": ["The learned potential PET-MAD, first guess at the structure, which DFT may not use (8 atoms): 20 s on 4 vCPUs (Intel Xeon).", "Our DFT code, r²SCAN single point, 3 runs (8 atoms): from 13 s (36 k-points) to 35 s (128 k-points) on 4 vCPUs (Intel Xeon), summing to 79 s.", "Our DFT code, r²SCAN relaxation, 2 runs (8 atoms): 9 s (120 k-points, 4 steps) and 13 s (60 k-points, 6 steps) on 16 vCPUs.", "Our DFT code, r²SCAN single point with band energies (8 atoms, 72 k-points, bands at 127 k-points): 16 s on 16 vCPUs (Intel Xeon).", "Our DFT code, r²SCAN single point with band energies (8 atoms, 72 k-points, bands at 30 k-points): 54 s on 4 vCPUs (Intel Xeon).", "Our DFT code, r²SCAN+SOC single point with band energies, 2 runs (8 atoms, 36 k-points): 7 s (bands at 14 k-points) and 9 s (with a search for the band edges over many further k-points) on 16 vCPUs (AMD EPYC).", "Together these used 25 vCPU-minutes."]}}